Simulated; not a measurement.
{"formula": "Rb3Ag2PuCl9", "space_group": "C2/m", "property": "electric field gradients and quadrupole couplings", "method": {"name": "r²SCAN+U (U = 1 eV on Pu)", "program": "dft", "known_error": "In our tests on 74 crystals, none a known magnet or with a U, 83 quadrupole couplings lay typically 10% from the measured ones, but small ones can be far off, and in four salts with nearly degenerate d orbitals Fe's Mössbauer splittings were mostly 1.6 to 3 times too large."}, "notes": ["The gradients are for atoms at rest. Vzz is the tensor's principal value of largest size. A coupling is the size of eQVzz/h, for the isotope's tabulated quadrupole moment Q (Stone, IAEA, INDC(NDS)-0833, 2021). A site's number counts its element's sites in the structure's order.", "Spin–orbit coupling is left out, which can move the gradients at and beside Pu. In our tests it moved some heavy elements' by next to nothing, and Bi's in Bi₂Se₃ by over half.", "The gradients are those of the magnetic state, whose order, uneven filling of the orbitals or slight distortion can give a site a gradient or an asymmetry that the structure's symmetry forbids. Where it makes a site's atoms differ, the largest is given. An NQR line leaves out the hyperfine field of that order, which would split it.", "The remaining notes are on the crystal's structure and ground state.", "r²SCAN+U can choose the wrong magnetic order, or give one to a crystal that really has none."], "caution": "Some of these results are doubtful; see the notes after them.", "values": {"sites": {"Rb1": {"Vzz_1e21_V_per_m2": 1.77, "asymmetry": 0.42, "isotope": "87Rb", "quadrupole_coupling_size_MHz": 5.73, "highest_NQR_line_MHz": 2.95}, "Rb2": {"Vzz_1e21_V_per_m2": -1.49, "asymmetry": 0.3, "isotope": "87Rb", "quadrupole_coupling_size_MHz": 4.81, "highest_NQR_line_MHz": 2.44}, "Ag": {"Vzz_1e21_V_per_m2": 1.0, "asymmetry": 0.32}, "Pu": {"Vzz_1e21_V_per_m2": null}, "Cl1": {"Vzz_1e21_V_per_m2": 14.4, "asymmetry": 0.04, "Vzz_axis": "towards a neighbouring Ag", "isotope": "35Cl", "quadrupole_coupling_size_MHz": 28.4, "highest_NQR_line_MHz": 14.2}, "Cl2": {"Vzz_1e21_V_per_m2": 10.7, "asymmetry": 0.01, "Vzz_axis": "towards a neighbouring Ag", "isotope": "35Cl", "quadrupole_coupling_size_MHz": 21.1, "highest_NQR_line_MHz": 10.5}, "Cl3": {"Vzz_1e21_V_per_m2": 7.23, "asymmetry": 0.12, "Vzz_axis": "towards a neighbouring Ag", "isotope": "35Cl", "quadrupole_coupling_size_MHz": 14.3, "highest_NQR_line_MHz": 7.16}, "Cl4": {"Vzz_1e21_V_per_m2": 5.98, "asymmetry": 0.24, "Vzz_axis": "along its bonds to Ag and Pu", "isotope": "35Cl", "quadrupole_coupling_size_MHz": 11.8, "highest_NQR_line_MHz": 5.97}}}, "structure": {"cell": {"a": 12.685, "b": 7.529, "c": 9.346, "beta": 91.52}, "sites": [["Rb", "2a", 0, 0, 0], ["Rb", "4i", 0.3286, 0, 0.2785], ["Ag", "4i", 0.3319, 0, 0.8422], ["Pu", "2c", 0, 0, 0.5], ["Cl", "2b", 0, 0.5, 0], ["Cl", "4e", 0.25, 0.25, 0], ["Cl", "4i", 0.1946, 0, 0.6158], ["Cl", "8j", 0.0609, 0.2422, 0.3162]], "relaxed_in": "r²SCAN+U (U = 1 eV on Pu)", "starting_structure": "a calculated one from the Alexandria database"}, "ground_state": {"method": "r²SCAN+U", "program": "dft", "energy_above_hull_meV_per_atom": 29, "magnetic_order": "ferromagnetic", "kind_of_order_is_decided_in_this_method": false}, "notes_on_the_results": {"notes": ["In 10²¹ V/m², Vzz comes out as +4.94 (asymmetry 0.86) at Pu. That isn't given as a value, since the f shell may be partly filled, and this calculation can't be relied on for which of its orbitals are filled.", "By Löwdin's projections, Cl1's p orbital along the axis of Vzz holds 1.73 electrons, and the two across it 1.96 each on average; Cl2's p orbital along the axis of Vzz holds 1.79 electrons, and the two across it 1.95 each on average; Cl3's p orbital along the axis of Vzz holds 1.75 electrons, and the two across it 1.87 each on average. These counts move charge from anions to cations, so they compare only between sites with like neighbours, and to about 0.03 electron. In our tests such counts followed large changes of a gradient, but not always those of about 10%.", "At Rb1, Rb2 and Ag, a coarser mesh of k-points may change the gradient by up to a quarter, or by 0.04 × 10²¹ V/m² where it is small.", "Where the asymmetry is near 1, Vzz's sign and axis say little.", "The remaining notes are on the crystal's structure and ground state.", "The crystal's relaxation moved far from the starting structure.", "The crystal's relaxation began in space group P-3m1 with 15 atoms in the primitive cell, and didn't keep that symmetry.", "The ground state's moments on plutonium are the spins alone, without the orbital moments that spin–orbit coupling brings. The real moments on plutonium, and their order, may be quite different, or they may vanish.", "The magnetic order is undecided, since the lowest states are too close to rank with confidence.", "The electrons with a U may settle in several states, and this is the lowest that a search found in this cell. An order of f orbitals can distort a crystal far more here than it really does.", "The ground state's Fermi level lies about 0.3 eV below a gap of about 0.5 eV, with 1 hole between them for every 15 atoms.", "The crystal comes out as a metal with its U, which suits insulators: a U favours moments, and an order of charges or orbitals that would open a gap can be missed."]}, "run_times": {"this_property": ["r²SCAN+U single point with electric field gradients, 2 runs (15 atoms, spin-polarised): 95 s (192 k-points) and 3.9 min (480 k-points) on 16 vCPUs (Intel Xeon).", "r²SCAN+U single point (15 atoms, 256 k-points, spin-polarised): 2.1 min on 16 vCPUs (Intel Xeon).", "Together these used 2.0 vCPU-hours."]}}